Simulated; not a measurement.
{"formula": "Cs2ZnSn", "space_group": "Cmcm", "property": "band gap", "method": {"name": "HSE06, without phonons or spin–orbit coupling, but for the values that name the coupling", "program": "our DFT code", "known_error": "In our tests on 150 semiconductors to which it gave 1 to 4 eV, HSE06 missed the measured gap by 0.3 eV on average, and was up to about 1 eV too narrow in ionic ones."}, "notes": ["The change that spin–orbit coupling makes to the gap is from HSE06 made self-consistent with it."], "structure": {"cell": {"a": 12.083, "b": 8.257, "c": 7.077}, "sites": [["Cs", "8g", 0.1645, 0.3384, 0.25], ["Zn", "4a", 0, 0, 0], ["Sn", "4c", 0, 0.7727, 0.25]], "relaxed_in": "r²SCAN", "starting_structure": "a calculated one from the Open Quantum Materials Database"}, "values": {"band_gap_eV": 1.06, "gap_type": "direct", "valence_top_at": "Γ", "conduction_bottom_at": "Γ", "least_direct_gap_eV": 1.06, "band_gap_with_spin_orbit_eV": 1.07, "least_direct_gap_with_spin_orbit_eV": 1.07}, "ground_state": {"method": "r²SCAN", "program": "our DFT code", "energy_above_hull_meV_per_atom": 0, "band_gap_eV": 0.87, "band_gap_with_spin_orbit_eV": 0.88, "magnetic_order": "none"}, "repeats": [{"of": "relaxation and ground state", "report": ["VASP relaxed Cs₂ZnSn again in r²SCAN, from our DFT code's structure but with its own starting spins, with VASP's own PAW files and energies of the elements. Our DFT code's values are in brackets.", "It has space group Cmcm, with a = 12.083 Å (12.083 Å), b = 8.257 Å (8.257 Å), c = 7.080 Å (7.077 Å), and no atom shifted by more than 0.003 Å within the cell.", "Formation energy: −0.260 eV per atom (−0.258).", "Volume: 44.15 Å³ per atom (44.13).", "Gap in HSE06: 1.07 eV (1.06).", "Gap in r²SCAN: 0.87 eV (0.87).", "For the gap, VASP ran HSE06 on a coarse k-mesh. Its gap is corrected by the change in our DFT code's from that mesh to the ground state's, which is under 0.01 eV."], "run_times": {"this_calculation": ["The learned potential PET-OMat, finite-difference Hessian to precondition DFT's relaxation, 2 runs (8 atoms): 9 to 10 s each on 4 vCPUs (AMD EPYC).", "Our DFT code, HSE06 single point with band energies (8 atoms, 8 k-points, bands at 1 k-point): 6 s on 16 vCPUs (AMD EPYC)."]}}], "run_times": {"this_property": ["Our DFT code, HSE06 single point with band energies (8 atoms, 60 k-points, bands at 6 k-points): 25 s on 16 vCPUs (AMD EPYC).", "Our DFT code, HSE06 single point (8 atoms, 3×3×3 k-mesh): 8 s on 16 vCPUs (AMD EPYC).", "Our DFT code, HSE06+SOC single point (8 atoms, 3×3×3 k-mesh): 51 s on 16 vCPUs (AMD EPYC).", "Together these used 22 vCPU-minutes."]}}